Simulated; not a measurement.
{"material": "amorphous Sc₀.₉Ti₀.₁O₁.₅₅ on GaN", "family": "amorphous insulators on GaN and silicon carbide", "design": {"channel": "GaN", "host": "Sc", "guest": "Ti", "share": 0.1, "nitrogen": 0}, "what": "one periodic stack of amorphous Sc₀.₉Ti₀.₁O₁.₅₅ and GaN(0001), with two interfaces", "formula": "Ga120Sc40Ti4H18N120O77", "method": "Quenched from the melt with the learned potential PET-MAD, and partly relaxed in r²SCAN with the channel's inner planes held. The barriers use this stack's line-up, HSE06 edges for the channel, and dielectric-dependent PBE0 edges for the vibrating glass. The channel is two mirrored halves, whose backs are capped with hydrogen and face each other across a gap.", "check_against_measurements": {"summary": "Barriers for holes were compared with 18 photoemission values from three groups, mostly of simple oxides on GaN. A change of insulator within one group's values was 0.63 eV off, against 1.03 eV for predicting no change, but among the metal oxides alone it was hardly better than predicting no change. Barriers for electrons failed the same check (1.6 eV off, no better than no change), and oxynitrides, the interface's own dipole and the other properties are unchecked.", "properties": {"barrier for holes": {"bar": "missed, with an error in a change of 0.63 eV, where 0.5 was allowed and predicting no change gives 1.03", "least_change_taken_as_resolved": "0.65 eV"}}, "failed": {"barrier for electrons": "an error in a change of 1.63 eV, against a bar of 0.50 and 1.60 for predicting no change"}}, "known_limit": "Against 12 measured cases on GaN and SiC, ten of this method's conduction edges were within about 0.8 eV, as often high as low. MgO's was about 3 eV too low, and that of an oxide of Al and Ti 1.5 eV too high. So a change in the barrier for electrons between insulators was no better than predicting none.", "caveats": ["By our own rule, a cell is partly crystallised if its cations' strongest Bragg peak is over half a perfect crystal's. Glassy ones have 0.15 to 0.4 of it, and some lie between.", "The hybrid's gaps of these glasses can miss those of real films by about 2 eV either way. Silica's is 9.9 eV against a measured 8.9 (Afanas'ev and Stesmans, 2000), and MgO's barriers on GaN are 2.3 eV for holes and 0.1 for electrons, against a measured 1.2 and 2.8 (Supardan and colleagues, 2019)."], "quench_ps": 13.8, "partly_crystallised": false, "strongest_bragg_peak_of_the_cations": 0.39, "barriers_ev": {"electrons": 1.973, "holes": 0.745}, "r2scan_gap_at_one_k_point_ev": 2.231, "largest_force_left_ev_angstrom": 0.139, "structure_from_learned_potential": {"lattice_angstrom": [[9.567, 5.524, 0.0], [-9.567, 5.524, 0.0], [0.0, 0.0, 46.61]], "sites_fractional": [["Ga", 0.0044, 0.4995, 0.6014], ["Ga", 0.1682, 0.8316, 0.6004], ["Ga", 0.0012, 0.9997, 0.603], ["Ga", 0.1667, 0.3306, 0.6022], ["Ga", 0.3319, 0.6629, 0.6018], ["Ga", 0.334, 0.1633, 0.6025], ["Ga", 0.5021, 0.4974, 0.6021], ["Ga", 0.6629, 0.8307, 0.6005], ["Ga", 0.4984, 0.9978, 0.6023], ["Ga", 0.6682, 0.3329, 0.6021], ["Ga", 0.839, 0.666, 0.6031], ["Ga", 0.8326, 0.1614, 0.6026], ["N", 0.1682, 0.6644, 0.5874], ["N", 0.3343, 0.9995, 0.5876], ["N", 0.1673, 0.1644, 0.5887], ["N", 0.3349, 0.4969, 0.5882], ["N", 0.4969, 0.8305, 0.588], ["N", 0.5007, 0.3307, 0.5885], ["N", 0.6701, 0.6648, 0.5889], ["N", 0.8326, 0.9967, 0.5882], ["N", 0.6668, 0.1648, 0.5888], ["N", 0.8371, 0.5005, 0.5884], ["N", 0.0006, 0.8334, 0.5884], ["N", 0.9993, 0.3296, 0.5885], ["Ga", 0.1669, 0.6663, 0.5459], ["Ga", 0.3338, 0.0002, 0.5461], ["Ga", 0.1667, 0.1662, 0.5466], ["Ga", 0.3335, 0.4995, 0.5464], ["Ga", 0.4992, 0.8329, 0.5461], ["Ga", 0.4998, 0.3327, 0.5465], ["Ga", 0.6674, 0.6661, 0.5465], ["Ga", 0.8338, 0.0002, 0.5463], ["Ga", 0.6667, 0.1663, 0.5467], ["Ga", 0.8337, 0.5002, 0.5465], ["Ga", 0.9995, 0.8334, 0.5465], ["Ga", 0.9999, 0.3328, 0.5465], ["N", 0.0, 0.5, 0.5325], ["N", 0.1667, 0.8333, 0.5325], ["N", 0.0, 0.0, 0.5325], ["N", 0.1667, 0.3333, 0.5325], ["N", 0.3333, 0.6667, 0.5325], ["N", 0.3333, 0.1667, 0.5325], ["N", 0.5, 0.5, 0.5325], ["N", 0.6667, 0.8333, 0.5325], ["N", 0.5, 0.0, 0.5325], ["N", 0.6667, 0.3333, 0.5325], ["N", 0.8333, 0.6667, 0.5325], ["N", 0.8333, 0.1667, 0.5325], ["Ga", 0.0, 0.5, 0.4905], ["Ga", 0.1667, 0.8333, 0.4905], ["Ga", 0.0, 0.0, 0.4905], ["Ga", 0.1667, 0.3333, 0.4905], ["Ga", 0.3333, 0.6667, 0.4905], ["Ga", 0.3333, 0.1667, 0.4905], ["Ga", 0.5, 0.5, 0.4905], ["Ga", 0.6667, 0.8333, 0.4905], ["Ga", 0.5, 0.0, 0.4905], ["Ga", 0.6667, 0.3333, 0.4905], ["Ga", 0.8333, 0.6667, 0.4905], ["Ga", 0.8333, 0.1667, 0.4905], ["N", 0.1667, 0.6667, 0.4768], ["N", 0.3333, 1.0, 0.4768], ["N", 0.1667, 0.1667, 0.4768], ["N", 0.3333, 0.5, 0.4768], ["N", 0.5, 0.8333, 0.4768], ["N", 0.5, 0.3333, 0.4768], ["N", 0.6667, 0.6667, 0.4768], ["N", 0.8333, 1.0, 0.4768], ["N", 0.6667, 0.1667, 0.4768], ["N", 0.8333, 0.5, 0.4768], ["N", 0.0, 0.8333, 0.4768], ["N", 1.0, 0.3333, 0.4768], ["Ga", 0.1667, 0.6667, 0.4348], ["Ga", 0.3333, 1.0, 0.4348], ["Ga", 0.1667, 0.1667, 0.4348], ["Ga", 0.3333, 0.5, 0.4348], ["Ga", 0.5, 0.8333, 0.4348], ["Ga", 0.5, 0.3333, 0.4348], ["Ga", 0.6667, 0.6667, 0.4348], ["Ga", 0.8333, 1.0, 0.4348], ["Ga", 0.6667, 0.1667, 0.4348], ["Ga", 0.8333, 0.5, 0.4348], ["Ga", 0.0, 0.8333, 0.4348], ["Ga", 1.0, 0.3333, 0.4348], ["N", 0.0, 0.5, 0.4211], ["N", 0.1667, 0.8333, 0.4211], ["N", 0.0, 0.0, 0.4211], ["N", 0.1667, 0.3333, 0.4211], ["N", 0.3333, 0.6667, 0.4211], ["N", 0.3333, 0.1667, 0.4211], ["N", 0.5, 0.5, 0.4211], ["N", 0.6667, 0.8333, 0.4211], ["N", 0.5, 0.0, 0.4211], ["N", 0.6667, 0.3333, 0.4211], ["N", 0.8333, 0.6667, 0.4211], ["N", 0.8333, 0.1667, 0.4211], ["Ga", 0.0, 0.5, 0.3791], ["Ga", 0.1667, 0.8333, 0.3791], ["Ga", 0.0, 0.0, 0.3791], ["Ga", 0.1667, 0.3333, 0.3791], ["Ga", 0.3333, 0.6667, 0.3791], ["Ga", 0.3333, 0.1667, 0.3791], ["Ga", 0.5, 0.5, 0.3791], ["Ga", 0.6667, 0.8333, 0.3791], ["Ga", 0.5, 0.0, 0.3791], ["Ga", 0.6667, 0.3333, 0.3791], ["Ga", 0.8333, 0.6667, 0.3791], ["Ga", 0.8333, 0.1667, 0.3791], ["N", 0.1667, 0.6667, 0.3653], ["N", 0.3333, 1.0, 0.3653], ["N", 0.1667, 0.1667, 0.3653], ["N", 0.3333, 0.5, 0.3653], ["N", 0.5, 0.8333, 0.3653], ["N", 0.5, 0.3333, 0.3653], ["N", 0.6667, 0.6667, 0.3653], ["N", 0.8333, 1.0, 0.3653], ["N", 0.6667, 0.1667, 0.3653], ["N", 0.8333, 0.5, 0.3653], ["N", 0.0, 0.8333, 0.3653], ["N", 1.0, 0.3333, 0.3653], ["H", 0.3333, 1.0, 0.3435], ["H", 0.1667, 0.1667, 0.3435], ["H", 0.3333, 0.5, 0.3435], ["H", 0.5, 0.8333, 0.3435], ["H", 0.6667, 0.6667, 0.3435], ["H", 0.6667, 0.1667, 0.3435], ["H", 0.8333, 0.5, 0.3435], ["H", 0.0, 0.8333, 0.3435], ["H", 1.0, 0.3333, 0.3435], ["Ga", 0.0043, 0.5022, 0.0004], ["Ga", 0.1722, 0.8372, 0.0006], ["Ga", 0.0047, 0.0062, 0.999], ["Ga", 0.1688, 0.3355, 0.9993], ["Ga", 0.335, 0.6694, 0.9998], ["Ga", 0.3377, 0.1725, 0.0001], ["Ga", 0.5001, 0.5005, 0.9996], ["Ga", 0.6683, 0.8369, 0.9993], ["Ga", 0.5041, 0.0019, 0.0004], ["Ga", 0.6675, 0.3334, 1.0], ["Ga", 0.8354, 0.6687, 0.0073], ["Ga", 0.8366, 0.1677, 0.9999], ["N", 0.1693, 0.6693, 0.0143], ["N", 0.3382, 0.0055, 0.0139], ["N", 0.1702, 0.1702, 0.0137], ["N", 0.3343, 0.5024, 0.0135], ["N", 0.5013, 0.8343, 0.0139], ["N", 0.5034, 0.337, 0.0142], ["N", 0.6675, 0.6688, 0.0134], ["N", 0.8363, 0.0011, 0.0137], ["N", 0.6704, 0.1683, 0.0139], ["N", 0.8356, 0.5011, 0.0138], ["N", 0.003, 0.8374, 0.0133], ["N", 0.0022, 0.3342, 0.0138], ["Ga", 0.1673, 0.6669, 0.0558], ["Ga", 0.3348, 0.0016, 0.0557], ["Ga", 0.1674, 0.1677, 0.0555], ["Ga", 0.3328, 0.5002, 0.0554], ["Ga", 0.4998, 0.8334, 0.0556], ["Ga", 0.5002, 0.3337, 0.0557], ["Ga", 0.6646, 0.6669, 0.0563], ["Ga", 0.8338, 0.0002, 0.0554], ["Ga", 0.6674, 0.1665, 0.0557], ["Ga", 0.8334, 0.4981, 0.0565], ["Ga", 0.0024, 0.836, 0.0563], ["Ga", 0.0004, 0.3329, 0.0556], ["N", 0.0, 0.5, 0.0695], ["N", 0.1667, 0.8333, 0.0695], ["N", 0.0, 0.0, 0.0695], ["N", 0.1667, 0.3333, 0.0695], ["N", 0.3333, 0.6667, 0.0695], ["N", 0.3333, 0.1667, 0.0695], ["N", 0.5, 0.5, 0.0695], ["N", 0.6667, 0.8333, 0.0695], ["N", 0.5, 0.0, 0.0695], ["N", 0.6667, 0.3333, 0.0695], ["N", 0.8333, 0.6667, 0.0695], ["N", 0.8333, 0.1667, 0.0695], ["Ga", 0.0, 0.5, 0.1114], ["Ga", 0.1667, 0.8333, 0.1114], ["Ga", 0.0, 0.0, 0.1114], ["Ga", 0.1667, 0.3333, 0.1114], ["Ga", 0.3333, 0.6667, 0.1114], ["Ga", 0.3333, 0.1667, 0.1114], ["Ga", 0.5, 0.5, 0.1114], ["Ga", 0.6667, 0.8333, 0.1114], ["Ga", 0.5, 0.0, 0.1114], ["Ga", 0.6667, 0.3333, 0.1114], ["Ga", 0.8333, 0.6667, 0.1114], ["Ga", 0.8333, 0.1667, 0.1114], ["N", 0.1667, 0.6667, 0.1252], ["N", 0.3333, 1.0, 0.1252], ["N", 0.1667, 0.1667, 0.1252], ["N", 0.3333, 0.5, 0.1252], ["N", 0.5, 0.8333, 0.1252], ["N", 0.5, 0.3333, 0.1252], ["N", 0.6667, 0.6667, 0.1252], ["N", 0.8333, 1.0, 0.1252], ["N", 0.6667, 0.1667, 0.1252], ["N", 0.8333, 0.5, 0.1252], ["N", 0.0, 0.8333, 0.1252], ["N", 1.0, 0.3333, 0.1252], ["Ga", 0.1667, 0.6667, 0.1672], ["Ga", 0.3333, 1.0, 0.1672], ["Ga", 0.1667, 0.1667, 0.1672], ["Ga", 0.3333, 0.5, 0.1672], ["Ga", 0.5, 0.8333, 0.1672], ["Ga", 0.5, 0.3333, 0.1672], ["Ga", 0.6667, 0.6667, 0.1672], ["Ga", 0.8333, 1.0, 0.1672], ["Ga", 0.6667, 0.1667, 0.1672], ["Ga", 0.8333, 0.5, 0.1672], ["Ga", 0.0, 0.8333, 0.1672], ["Ga", 1.0, 0.3333, 0.1672], ["N", 0.0, 0.5, 0.1809], ["N", 0.1667, 0.8333, 0.1809], ["N", 0.0, 0.0, 0.1809], ["N", 0.1667, 0.3333, 0.1809], ["N", 0.3333, 0.6667, 0.1809], ["N", 0.3333, 0.1667, 0.1809], ["N", 0.5, 0.5, 0.1809], ["N", 0.6667, 0.8333, 0.1809], ["N", 0.5, 0.0, 0.1809], ["N", 0.6667, 0.3333, 0.1809], ["N", 0.8333, 0.6667, 0.1809], ["N", 0.8333, 0.1667, 0.1809], ["Ga", 0.0, 0.5, 0.2229], ["Ga", 0.1667, 0.8333, 0.2229], ["Ga", 0.0, 0.0, 0.2229], ["Ga", 0.1667, 0.3333, 0.2229], ["Ga", 0.3333, 0.6667, 0.2229], ["Ga", 0.3333, 0.1667, 0.2229], ["Ga", 0.5, 0.5, 0.2229], ["Ga", 0.6667, 0.8333, 0.2229], ["Ga", 0.5, 0.0, 0.2229], ["Ga", 0.6667, 0.3333, 0.2229], ["Ga", 0.8333, 0.6667, 0.2229], ["Ga", 0.8333, 0.1667, 0.2229], ["N", 0.1667, 0.6667, 0.2366], ["N", 0.3333, 1.0, 0.2366], ["N", 0.1667, 0.1667, 0.2366], ["N", 0.3333, 0.5, 0.2366], ["N", 0.5, 0.8333, 0.2366], ["N", 0.5, 0.3333, 0.2366], ["N", 0.6667, 0.6667, 0.2366], ["N", 0.8333, 1.0, 0.2366], ["N", 0.6667, 0.1667, 0.2366], ["N", 0.8333, 0.5, 0.2366], ["N", 0.0, 0.8333, 0.2366], ["N", 1.0, 0.3333, 0.2366], ["H", 0.3333, 1.0, 0.2585], ["H", 0.1667, 0.1667, 0.2585], ["H", 0.3333, 0.5, 0.2585], ["H", 0.5, 0.8333, 0.2585], ["H", 0.6667, 0.6667, 0.2585], ["H", 0.6667, 0.1667, 0.2585], ["H", 0.8333, 0.5, 0.2585], ["H", 0.0, 0.8333, 0.2585], ["H", 1.0, 0.3333, 0.2585], ["Ti", 0.9994, 0.1835, 0.8717], ["Sc", 0.5049, 0.8347, 0.934], ["O", 0.1732, 0.8256, 0.6394], ["O", 0.7131, 0.183, 0.6897], ["O", 0.1645, 0.326, 0.6422], ["O", 0.8057, 0.2701, 0.7448], ["Ti", 0.5128, 0.5406, 0.8841], ["O", 0.5319, 0.1888, 0.9137], ["O", 0.1994, 0.6628, 0.8529], ["O", 0.5621, 0.62, 0.7451], ["O", 0.9194, 0.1336, 0.7989], ["O", 0.4901, 0.4923, 0.9606], ["Sc", 0.8164, 0.209, 0.8242], ["Sc", 0.1602, 0.6774, 0.9369], ["Sc", 0.1764, 0.167, 0.9333], ["O", 0.3608, 0.3676, 0.912], ["O", 0.8419, 0.1722, 0.9598], ["O", 0.6592, 0.3234, 0.9611], ["Sc", 0.8326, 0.096, 0.7584], ["Sc", 0.7581, 0.4054, 0.7704], ["O", 0.674, 0.9832, 0.9124], ["Sc", 0.3257, 0.7994, 0.711], ["O", 0.1583, 0.6077, 0.6919], ["Sc", 0.0392, 0.5238, 0.8765], ["O", 0.5211, 0.8362, 0.8549], ["O", 0.8409, 0.854, 0.9052], ["Sc", 0.3347, 0.3118, 0.6659], ["Sc", 0.9509, 0.0077, 0.8226], ["Sc", 0.682, 0.4971, 0.6686], ["O", 0.9849, 0.1542, 0.7332], ["Sc", 0.1573, 0.3106, 0.7231], ["O", 0.4477, 0.0032, 0.6989], ["Sc", 0.3434, 0.5662, 0.7631], ["O", 0.5758, 0.2995, 0.748], ["O", 0.3726, 0.8644, 0.8064], ["O", 0.9356, 0.5437, 0.7525], ["O", 0.8721, 0.3828, 0.8023], ["O", 0.2425, 0.5505, 0.7998], ["O", 0.5207, 0.7306, 0.7947], ["Sc", 0.3186, 0.987, 0.6639], ["O", 0.4004, 0.5142, 0.855], ["O", 0.3657, 0.7589, 0.7515], ["O", 0.2065, 0.0261, 0.9125], ["O", 0.8516, 0.6747, 0.6442], ["Sc", 0.6072, 0.1553, 0.7255], ["O", 0.3284, 0.848, 0.9148], ["O", 0.6372, 0.0401, 0.8036], ["O", 0.3404, 0.673, 0.9594], ["O", 0.3215, 0.3757, 0.7495], ["O", 0.0167, 0.3365, 0.6872], ["Sc", 0.6273, 0.9956, 0.6701], ["Sc", 0.6926, 0.7146, 0.7816], ["O", 0.0186, 0.5068, 0.9615], ["Sc", 0.6869, 0.8621, 0.8778], ["O", 0.177, 0.8446, 0.6935], ["O", 0.3192, 0.9678, 0.8537], ["Sc", 0.3717, 0.654, 0.8333], ["Sc", 0.6653, 0.8054, 0.7194], ["Ti", 0.5097, 0.8841, 0.78], ["O", 0.6799, 0.6757, 0.8663], ["O", 0.834, 0.3237, 0.9102], ["Sc", 0.9991, 0.346, 0.9361], ["Sc", 0.9877, 0.1412, 0.6722], ["O", 0.0228, 0.5014, 0.6417], ["Sc", 0.187, 0.8794, 0.8858], ["O", 0.0139, 0.0258, 0.9599], ["Sc", 0.0448, 0.6832, 0.6686], ["O", 0.3219, 0.6304, 0.6414], ["Sc", 0.858, 0.6912, 0.8873], ["Sc", 0.6783, 0.1744, 0.9367], ["O", 0.4948, 0.6654, 0.9088], ["Sc", 0.6989, 0.3334, 0.8822], ["Sc", 0.8392, 0.9798, 0.9358], ["O", 0.644, 0.8204, 0.6406], ["O", 0.8494, 0.5174, 0.862], ["Sc", 0.3466, 0.0121, 0.9385], ["O", 0.1908, 0.8443, 0.962], ["O", 0.332, 0.1552, 0.6424], ["O", 0.1013, 0.1373, 0.851], ["O", 0.1508, 0.5059, 0.9126], ["O", 0.5125, 0.003, 0.96], ["O", 0.8267, 0.1537, 0.6426], ["O", 0.1708, 0.339, 0.9588], ["Sc", 0.3378, 0.5049, 0.9364], ["O", 0.6755, 0.6743, 0.6877], ["O", 0.6094, 0.9926, 0.747], ["Sc", 0.8374, 0.3288, 0.6619], ["O", 0.9852, 0.3291, 0.8574], ["O", 0.9807, 0.9969, 0.6427], ["O", 0.693, 0.358, 0.6413], ["O", 0.0342, 0.682, 0.9051], ["O", 0.8015, 0.9627, 0.6887], ["O", 0.8454, 0.809, 0.8124], ["Sc", 0.5204, 0.3524, 0.9351], ["Sc", 0.1912, 0.8057, 0.8276], ["O", 0.5086, 0.494, 0.6422], ["O", 0.6608, 0.1935, 0.8517], ["O", 0.5073, 0.3687, 0.6923], ["O", 0.669, 0.8479, 0.9604], ["O", 0.8344, 0.0381, 0.8549], ["O", 0.86, 0.4984, 0.6884], ["O", 0.5053, 0.7971, 0.6939], ["O", 0.7187, 0.5468, 0.792], ["O", 0.3179, 0.4832, 0.6869], ["O", 0.019, 0.7998, 0.856], ["Sc", 0.4886, 0.6479, 0.665], ["O", 0.6378, 0.4722, 0.9003], ["Sc", 0.8665, 0.6397, 0.8229], ["Sc", 0.5068, 0.9977, 0.8403], ["Sc", 0.5006, 0.4179, 0.7331], ["O", 0.7728, 0.8807, 0.7559], ["O", 0.0121, 0.1763, 0.912], ["Ti", 0.1757, 0.4882, 0.6651], ["Sc", 0.8118, 0.8302, 0.6598], ["Sc", 0.9649, 0.4438, 0.7212], ["O", 0.173, 0.1927, 0.6907], ["Sc", 0.0585, 0.5226, 0.7838], ["O", 0.3406, 0.1793, 0.9599], ["O", 0.4862, 0.9887, 0.6418], ["O", 0.1345, 0.4684, 0.746], ["O", 0.038, 0.6783, 0.8027]]}, "structure_after_r2scan": {"lattice_angstrom": [[9.567, 5.524, 0.0], [-9.567, 5.524, 0.0], [0.0, 0.0, 46.61]], "sites_fractional": [["Ga", 0.0054, 0.5017, 0.6019], ["Ga", 0.1665, 0.8309, 0.6004], ["Ga", 0.0007, 0.0008, 0.6022], ["Ga", 0.1665, 0.3314, 0.6026], ["Ga", 0.3322, 0.6632, 0.6012], ["Ga", 0.3332, 0.1649, 0.6022], ["Ga", 0.5011, 0.4979, 0.6023], ["Ga", 0.6632, 0.8317, 0.6002], ["Ga", 0.4996, 0.9982, 0.6013], ["Ga", 0.6684, 0.3343, 0.602], ["Ga", 0.8375, 0.6667, 0.6032], ["Ga", 0.8314, 0.1631, 0.6028], ["N", 0.1684, 0.6652, 0.5873], ["N", 0.3334, 0.9997, 0.5878], ["N", 0.167, 0.1658, 0.5884], ["N", 0.334, 0.4964, 0.5881], ["N", 0.497, 0.8305, 0.5875], ["N", 0.5007, 0.3316, 0.5885], ["N", 0.6689, 0.6651, 0.5887], ["N", 0.8322, 0.9989, 0.5881], ["N", 0.6674, 0.1667, 0.5885], ["N", 0.8379, 0.5019, 0.5885], ["N", 0.9999, 0.8339, 0.5883], ["N", 0.9991, 0.3309, 0.5889], ["Ga", 0.1669, 0.6663, 0.5459], ["Ga", 0.3335, 0.0004, 0.5463], ["Ga", 0.1668, 0.1667, 0.5466], ["Ga", 0.3334, 0.4991, 0.5464], ["Ga", 0.4992, 0.8329, 0.5459], ["Ga", 0.5, 0.3331, 0.5466], ["Ga", 0.6672, 0.6661, 0.5466], ["Ga", 0.8335, 0.0004, 0.5463], ["Ga", 0.6671, 0.167, 0.5466], ["Ga", 0.8343, 0.5008, 0.5466], ["Ga", 0.9995, 0.8334, 0.5465], ["Ga", 0.9999, 0.3329, 0.5468], ["N", 0.0, 0.5, 0.5325], ["N", 0.1667, 0.8333, 0.5325], ["N", 0.0, 0.0, 0.5325], ["N", 0.1667, 0.3333, 0.5325], ["N", 0.3333, 0.6667, 0.5325], ["N", 0.3333, 0.1667, 0.5325], ["N", 0.5, 0.5, 0.5325], ["N", 0.6667, 0.8333, 0.5325], ["N", 0.5, 0.0, 0.5325], ["N", 0.6667, 0.3333, 0.5325], ["N", 0.8333, 0.6667, 0.5325], ["N", 0.8333, 0.1667, 0.5325], ["Ga", 0.0, 0.5, 0.4905], ["Ga", 0.1667, 0.8333, 0.4905], ["Ga", 0.0, 0.0, 0.4905], ["Ga", 0.1667, 0.3333, 0.4905], ["Ga", 0.3333, 0.6667, 0.4905], ["Ga", 0.3333, 0.1667, 0.4905], ["Ga", 0.5, 0.5, 0.4905], ["Ga", 0.6667, 0.8333, 0.4905], ["Ga", 0.5, 0.0, 0.4905], ["Ga", 0.6667, 0.3333, 0.4905], ["Ga", 0.8333, 0.6667, 0.4905], ["Ga", 0.8333, 0.1667, 0.4905], ["N", 0.1667, 0.6667, 0.4768], ["N", 0.3333, 1.0, 0.4768], ["N", 0.1667, 0.1667, 0.4768], ["N", 0.3333, 0.5, 0.4768], ["N", 0.5, 0.8333, 0.4768], ["N", 0.5, 0.3333, 0.4768], ["N", 0.6667, 0.6667, 0.4768], ["N", 0.8333, 1.0, 0.4768], ["N", 0.6667, 0.1667, 0.4768], ["N", 0.8333, 0.5, 0.4768], ["N", 0.0, 0.8333, 0.4768], ["N", 1.0, 0.3333, 0.4768], ["Ga", 0.1667, 0.6667, 0.4348], ["Ga", 0.3333, 1.0, 0.4348], ["Ga", 0.1667, 0.1667, 0.4348], ["Ga", 0.3333, 0.5, 0.4348], ["Ga", 0.5, 0.8333, 0.4348], ["Ga", 0.5, 0.3333, 0.4348], ["Ga", 0.6667, 0.6667, 0.4348], ["Ga", 0.8333, 1.0, 0.4348], ["Ga", 0.6667, 0.1667, 0.4348], ["Ga", 0.8333, 0.5, 0.4348], ["Ga", 0.0, 0.8333, 0.4348], ["Ga", 1.0, 0.3333, 0.4348], ["N", 0.0, 0.5, 0.4211], ["N", 0.1667, 0.8333, 0.4211], ["N", 0.0, 0.0, 0.4211], ["N", 0.1667, 0.3333, 0.4211], ["N", 0.3333, 0.6667, 0.4211], ["N", 0.3333, 0.1667, 0.4211], ["N", 0.5, 0.5, 0.4211], ["N", 0.6667, 0.8333, 0.4211], ["N", 0.5, 0.0, 0.4211], ["N", 0.6667, 0.3333, 0.4211], ["N", 0.8333, 0.6667, 0.4211], ["N", 0.8333, 0.1667, 0.4211], ["Ga", 0.0, 0.5, 0.3791], ["Ga", 0.1667, 0.8333, 0.3791], ["Ga", 0.0, 0.0, 0.3791], ["Ga", 0.1667, 0.3333, 0.3791], ["Ga", 0.3333, 0.6667, 0.3791], ["Ga", 0.3333, 0.1667, 0.3791], ["Ga", 0.5, 0.5, 0.3791], ["Ga", 0.6667, 0.8333, 0.3791], ["Ga", 0.5, 0.0, 0.3791], ["Ga", 0.6667, 0.3333, 0.3791], ["Ga", 0.8333, 0.6667, 0.3791], ["Ga", 0.8333, 0.1667, 0.3791], ["N", 0.1667, 0.6667, 0.3653], ["N", 0.3333, 1.0, 0.3653], ["N", 0.1667, 0.1667, 0.3653], ["N", 0.3333, 0.5, 0.3653], ["N", 0.5, 0.8333, 0.3653], ["N", 0.5, 0.3333, 0.3653], ["N", 0.6667, 0.6667, 0.3653], ["N", 0.8333, 1.0, 0.3653], ["N", 0.6667, 0.1667, 0.3653], ["N", 0.8333, 0.5, 0.3653], ["N", 0.0, 0.8333, 0.3653], ["N", 1.0, 0.3333, 0.3653], ["H", 0.3333, 1.0, 0.3435], ["H", 0.1667, 0.1667, 0.3435], ["H", 0.3333, 0.5, 0.3435], ["H", 0.5, 0.8333, 0.3435], ["H", 0.6667, 0.6667, 0.3435], ["H", 0.6667, 0.1667, 0.3435], ["H", 0.8333, 0.5, 0.3435], ["H", 0.0, 0.8333, 0.3435], ["H", 1.0, 0.3333, 0.3435], ["Ga", 0.002, 0.5014, 0.0003], ["Ga", 0.1699, 0.8359, 0.9999], ["Ga", 0.0021, 0.0044, 0.9988], ["Ga", 0.1662, 0.3337, 0.9991], ["Ga", 0.3322, 0.6676, 0.9997], ["Ga", 0.3344, 0.1699, 0.9992], ["Ga", 0.4972, 0.4991, 0.9995], ["Ga", 0.665, 0.8355, 0.9997], ["Ga", 0.5004, 0.0005, 0.9999], ["Ga", 0.6647, 0.3318, 0.9998], ["Ga", 0.8335, 0.6677, 0.0071], ["Ga", 0.8334, 0.1663, 1.0], ["N", 0.1672, 0.6685, 0.0142], ["N", 0.3354, 0.0041, 0.0136], ["N", 0.1681, 0.1687, 0.0134], ["N", 0.3317, 0.501, 0.0135], ["N", 0.4981, 0.8334, 0.0139], ["N", 0.5001, 0.3348, 0.0139], ["N", 0.6653, 0.6673, 0.0135], ["N", 0.8342, 0.0, 0.0137], ["N", 0.6672, 0.1665, 0.0139], ["N", 0.833, 0.4997, 0.0138], ["N", 0.0014, 0.8363, 0.0133], ["N", 0.0001, 0.3332, 0.0137], ["Ga", 0.1673, 0.667, 0.0556], ["Ga", 0.3344, 0.0013, 0.0553], ["Ga", 0.1674, 0.1676, 0.0552], ["Ga", 0.3324, 0.4999, 0.0553], ["Ga", 0.4992, 0.8334, 0.0555], ["Ga", 0.4995, 0.3331, 0.0554], ["Ga", 0.6643, 0.6667, 0.0561], ["Ga", 0.8337, 0.0004, 0.0553], ["Ga", 0.6667, 0.1661, 0.0555], ["Ga", 0.8332, 0.498, 0.0563], ["Ga", 0.0023, 0.836, 0.0561], ["Ga", 0.0003, 0.3328, 0.0554], ["N", 0.0, 0.5, 0.0695], ["N", 0.1667, 0.8333, 0.0695], ["N", 0.0, 0.0, 0.0695], ["N", 0.1667, 0.3333, 0.0695], ["N", 0.3333, 0.6667, 0.0695], ["N", 0.3333, 0.1667, 0.0695], ["N", 0.5, 0.5, 0.0695], ["N", 0.6667, 0.8333, 0.0695], ["N", 0.5, 0.0, 0.0695], ["N", 0.6667, 0.3333, 0.0695], ["N", 0.8333, 0.6667, 0.0695], ["N", 0.8333, 0.1667, 0.0695], ["Ga", 0.0, 0.5, 0.1114], ["Ga", 0.1667, 0.8333, 0.1114], ["Ga", 0.0, 0.0, 0.1114], ["Ga", 0.1667, 0.3333, 0.1114], ["Ga", 0.3333, 0.6667, 0.1114], ["Ga", 0.3333, 0.1667, 0.1114], ["Ga", 0.5, 0.5, 0.1114], ["Ga", 0.6667, 0.8333, 0.1114], ["Ga", 0.5, 0.0, 0.1114], ["Ga", 0.6667, 0.3333, 0.1114], ["Ga", 0.8333, 0.6667, 0.1114], ["Ga", 0.8333, 0.1667, 0.1114], ["N", 0.1667, 0.6667, 0.1252], ["N", 0.3333, 1.0, 0.1252], ["N", 0.1667, 0.1667, 0.1252], ["N", 0.3333, 0.5, 0.1252], ["N", 0.5, 0.8333, 0.1252], ["N", 0.5, 0.3333, 0.1252], ["N", 0.6667, 0.6667, 0.1252], ["N", 0.8333, 1.0, 0.1252], ["N", 0.6667, 0.1667, 0.1252], ["N", 0.8333, 0.5, 0.1252], ["N", 0.0, 0.8333, 0.1252], ["N", 1.0, 0.3333, 0.1252], ["Ga", 0.1667, 0.6667, 0.1672], ["Ga", 0.3333, 1.0, 0.1672], ["Ga", 0.1667, 0.1667, 0.1672], ["Ga", 0.3333, 0.5, 0.1672], ["Ga", 0.5, 0.8333, 0.1672], ["Ga", 0.5, 0.3333, 0.1672], ["Ga", 0.6667, 0.6667, 0.1672], ["Ga", 0.8333, 1.0, 0.1672], ["Ga", 0.6667, 0.1667, 0.1672], ["Ga", 0.8333, 0.5, 0.1672], ["Ga", 0.0, 0.8333, 0.1672], ["Ga", 1.0, 0.3333, 0.1672], ["N", 0.0, 0.5, 0.1809], ["N", 0.1667, 0.8333, 0.1809], ["N", 0.0, 0.0, 0.1809], ["N", 0.1667, 0.3333, 0.1809], ["N", 0.3333, 0.6667, 0.1809], ["N", 0.3333, 0.1667, 0.1809], ["N", 0.5, 0.5, 0.1809], ["N", 0.6667, 0.8333, 0.1809], ["N", 0.5, 0.0, 0.1809], ["N", 0.6667, 0.3333, 0.1809], ["N", 0.8333, 0.6667, 0.1809], ["N", 0.8333, 0.1667, 0.1809], ["Ga", 0.0, 0.5, 0.2229], ["Ga", 0.1667, 0.8333, 0.2229], ["Ga", 0.0, 0.0, 0.2229], ["Ga", 0.1667, 0.3333, 0.2229], ["Ga", 0.3333, 0.6667, 0.2229], ["Ga", 0.3333, 0.1667, 0.2229], ["Ga", 0.5, 0.5, 0.2229], ["Ga", 0.6667, 0.8333, 0.2229], ["Ga", 0.5, 0.0, 0.2229], ["Ga", 0.6667, 0.3333, 0.2229], ["Ga", 0.8333, 0.6667, 0.2229], ["Ga", 0.8333, 0.1667, 0.2229], ["N", 0.1667, 0.6667, 0.2366], ["N", 0.3333, 1.0, 0.2366], ["N", 0.1667, 0.1667, 0.2366], ["N", 0.3333, 0.5, 0.2366], ["N", 0.5, 0.8333, 0.2366], ["N", 0.5, 0.3333, 0.2366], ["N", 0.6667, 0.6667, 0.2366], ["N", 0.8333, 1.0, 0.2366], ["N", 0.6667, 0.1667, 0.2366], ["N", 0.8333, 0.5, 0.2366], ["N", 0.0, 0.8333, 0.2366], ["N", 1.0, 0.3333, 0.2366], ["H", 0.3333, 1.0, 0.2585], ["H", 0.1667, 0.1667, 0.2585], ["H", 0.3333, 0.5, 0.2585], ["H", 0.5, 0.8333, 0.2585], ["H", 0.6667, 0.6667, 0.2585], ["H", 0.6667, 0.1667, 0.2585], ["H", 0.8333, 0.5, 0.2585], ["H", 0.0, 0.8333, 0.2585], ["H", 1.0, 0.3333, 0.2585], ["Ti", 0.9874, 0.1765, 0.8737], ["Sc", 0.4939, 0.8296, 0.9346], ["O", 0.1682, 0.8227, 0.6394], ["O", 0.7248, 0.2106, 0.6934], ["O", 0.1623, 0.324, 0.6425], ["O", 0.7349, 0.2301, 0.749], ["Ti", 0.4991, 0.5313, 0.8849], ["O", 0.5235, 0.1848, 0.9136], ["O", 0.179, 0.6624, 0.8568], ["O", 0.6193, 0.6389, 0.7436], ["O", 0.9098, 0.1181, 0.8039], ["O", 0.4821, 0.4881, 0.9607], ["Sc", 0.8053, 0.1986, 0.8282], ["Sc", 0.1514, 0.6746, 0.9363], ["Sc", 0.1673, 0.1562, 0.9324], ["O", 0.3543, 0.3641, 0.9121], ["O", 0.8332, 0.168, 0.9602], ["O", 0.6531, 0.3198, 0.9611], ["Sc", 0.8105, 0.1076, 0.7668], ["Sc", 0.7042, 0.3786, 0.7757], ["O", 0.6629, 0.9795, 0.9132], ["Sc", 0.3409, 0.8281, 0.7134], ["O", 0.188, 0.6326, 0.6902], ["Sc", 0.0204, 0.5133, 0.878], ["O", 0.5111, 0.8296, 0.8538], ["O", 0.8178, 0.8405, 0.9078], ["Sc", 0.3315, 0.3138, 0.6669], ["Sc", 0.9393, 0.988, 0.8275], ["Sc", 0.6822, 0.5015, 0.6685], ["O", 0.9547, 0.1695, 0.7384], ["Sc", 0.1341, 0.3121, 0.7249], ["O", 0.4609, 0.0195, 0.6929], ["Sc", 0.2985, 0.5574, 0.7689], ["O", 0.5411, 0.3111, 0.7487], ["O", 0.3757, 0.8442, 0.8048], ["O", 0.8703, 0.5014, 0.7526], ["O", 0.8436, 0.3528, 0.8019], ["O", 0.1946, 0.5759, 0.8035], ["O", 0.4647, 0.6451, 0.7979], ["Sc", 0.3195, 0.9879, 0.6612], ["O", 0.3813, 0.5016, 0.8569], ["O", 0.3718, 0.7378, 0.7491], ["O", 0.1973, 0.0175, 0.91], ["O", 0.8466, 0.6771, 0.6437], ["Sc", 0.565, 0.1745, 0.723], ["O", 0.3212, 0.8398, 0.9141], ["O", 0.6283, 0.0477, 0.8007], ["O", 0.3323, 0.6677, 0.9595], ["O", 0.3137, 0.4037, 0.748], ["O", 0.0194, 0.3469, 0.6883], ["Sc", 0.6317, 0.0155, 0.6713], ["Sc", 0.6499, 0.6777, 0.786], ["O", 0.0112, 0.5045, 0.9615], ["Sc", 0.6689, 0.8503, 0.8795], ["O", 0.1866, 0.8589, 0.694], ["O", 0.2916, 0.9429, 0.8474], ["Sc", 0.3635, 0.6459, 0.8344], ["Sc", 0.6673, 0.8122, 0.7186], ["Ti", 0.4969, 0.9016, 0.7732], ["O", 0.667, 0.6664, 0.8663], ["O", 0.8261, 0.3187, 0.9101], ["Sc", 0.9909, 0.3415, 0.9369], ["Sc", 0.9923, 0.1514, 0.6696], ["O", 0.0276, 0.507, 0.6421], ["Sc", 0.1656, 0.8638, 0.8814], ["O", 0.0068, 0.0189, 0.9598], ["Sc", 0.0529, 0.6884, 0.6714], ["O", 0.3254, 0.6325, 0.6403], ["Sc", 0.8371, 0.6802, 0.8912], ["Sc", 0.6698, 0.1677, 0.9365], ["O", 0.4858, 0.6622, 0.9086], ["Sc", 0.685, 0.3251, 0.8826], ["Sc", 0.8287, 0.9757, 0.9368], ["O", 0.6476, 0.8248, 0.64], ["O", 0.8353, 0.5092, 0.8632], ["Sc", 0.3373, 0.0052, 0.9358], ["O", 0.1842, 0.8413, 0.9613], ["O", 0.3274, 0.1579, 0.6421], ["O", 0.0924, 0.1323, 0.8541], ["O", 0.1421, 0.4992, 0.9133], ["O", 0.5028, 0.9994, 0.9598], ["O", 0.8242, 0.1615, 0.6432], ["O", 0.1636, 0.334, 0.9589], ["Sc", 0.3262, 0.4989, 0.9365], ["O", 0.6699, 0.6764, 0.6862], ["O", 0.4533, 0.9954, 0.7479], ["Sc", 0.8442, 0.3435, 0.662], ["O", 0.9708, 0.3202, 0.8581], ["O", 0.9801, 0.0022, 0.6416], ["O", 0.6946, 0.3624, 0.641], ["O", 0.021, 0.6764, 0.9053], ["O", 0.8081, 0.9701, 0.6889], ["O", 0.8182, 0.8034, 0.8098], ["Sc", 0.5131, 0.3485, 0.9359], ["Sc", 0.1852, 0.7678, 0.822], ["O", 0.506, 0.4949, 0.6424], ["O", 0.6419, 0.1786, 0.8528], ["O", 0.5081, 0.362, 0.6921], ["O", 0.6593, 0.8442, 0.961], ["O", 0.8234, 0.0264, 0.858], ["O", 0.8626, 0.5047, 0.6885], ["O", 0.5166, 0.8143, 0.6943], ["O", 0.6846, 0.5238, 0.7997], ["O", 0.3268, 0.4891, 0.6862], ["O", 0.9779, 0.8012, 0.8585], ["Sc", 0.4908, 0.6568, 0.6644], ["O", 0.6317, 0.4701, 0.9018], ["Sc", 0.8428, 0.6438, 0.8277], ["Sc", 0.4906, 0.9873, 0.8375], ["Sc", 0.4922, 0.4414, 0.7305], ["O", 0.6639, 0.9029, 0.7575], ["O", 0.0013, 0.1694, 0.9136], ["Ti", 0.1818, 0.4996, 0.6666], ["Sc", 0.8132, 0.8356, 0.6596], ["Sc", 0.8977, 0.3814, 0.7242], ["O", 0.1646, 0.1999, 0.6927], ["Sc", 0.0085, 0.5118, 0.7833], ["O", 0.3322, 0.172, 0.959], ["O", 0.4918, 0.9928, 0.6403], ["O", 0.0892, 0.4554, 0.7482], ["O", 0.0018, 0.6728, 0.8033]]}, "definitions": "The barrier for holes is the channel's valence edge less the insulator's, and that for electrons is the insulator's conduction edge less the channel's. By our own rule, the glass's valence edge passes over one filled level for every 20 anions, which in oxides usually puts it 0.2 to 0.7 eV under the highest, and with nitrogen can put it further. Its conduction edge passes over up to as many empty levels that are spread over fewer than ten atoms.", "run_times": ["r²SCAN and HSE06 on the channel's crystal (4 atoms): 11 s on 16 vCPUs (Intel Xeon).", "melt, quench and vibrations of the glass with PET-MAD, 6 runs (107 atoms): 843 to 2,579 s each on 4 vCPUs (AMD EPYC, Intel Xeon).", "r²SCAN relaxation of the glass in the DFT code, 6 runs (107 atoms): 112 to 382 s each on 16 vCPUs (AMD EPYC, Intel Xeon).", "levels of the glass in the DFT code, once with HSE06 and twice with dielectric-dependent PBE0, 6 runs (107 atoms): 259 to 452 s each on 16 vCPUs (AMD EPYC, Intel Xeon).", "melt and quench of the insulator on the channel with PET-MAD, 10 runs (289 atoms): 601 to 1,512 s each on 16 vCPUs (AMD EPYC, Intel Xeon).", "r²SCAN relaxation of the stack in the DFT code, 10 runs (379 atoms): 376 to 1,057 s each on 16 vCPUs (AMD EPYC, Intel Xeon)."]}